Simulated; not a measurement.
{"series": "the step X–H → bare X + H on a nearby anion (X is the site's own atom), at the dangling bonds in a stack of SiO₂ on strained Si₀.₇₅Ge₀.₂₅(110)", "what_changes": "the site", "about": "These values are gathered from the members' own records, and the series may have further members that aren't given here. A pair of members is compared in the methods that have both. The methods disagree on it if two put it in opposite orders, each by more than any stated margin, and it's otherwise too close to tell if one is within that margin. Signs are counted likewise. A percentage is null where the mean size is within the margin. Agreement between methods doesn't show that they're right.", "quantities": [{"quantity": "the barrier from the start, in eV", "methods_and_checks": ["Plane-wave PAW DFT, with waves that fade out about a cutoff of 510 eV and end at 561, the one k-point (¼, ¼, ¼) and 0.01 eV of Gaussian smearing. A learned potential proposed each route, and r²SCAN and HSE06 each relaxed its ends and its elastic band, unless a member's note says otherwise. The other hybrids are single points on HSE06's path, and the other functionals on r²SCAN's. Each member has its own lowest route, so the partner atoms can differ, as well as what the series changes. A route has a start and an end. Each is this route's own local minimum, with the reactants or the products side by side, and their lowest form can lie well under it. Against 10 measured activation energies of H₂'s reaction with dangling bonds and of the H's loss, with zero-point terms, HSE06 was 0.35 eV off on average (16% of their size). That missed our marks, but beat predicting no change between like cases. The others' mean misses were: HISS 0.36 eV (17%), r²SCAN 0.39 eV (18%). At the Si and Ge of a channel, its barriers counted from H₂ in the gas were on average 0.33 eV too low (21%), and its energies to free an H atom 0.48 eV too high (18%). Some of the measured barriers count from H₂ dissolved in the oxide, which could move that first error by 0.1 eV (6%) either way. Those are all in Si, SiGe, SiC or SiO₂, and no other material's, passivant's or step's energy was checked."], "members": [{"member": "a dangling bond on O, backed by one Si, at H129, 5.7 Å into the amorphous SiO₂ from interface 1, strained Si₀.₇₅Ge₀.₂₅(110) under SiO₂", "HSE06": 2.56, "HISS": 2.72, "r²SCAN": 2.53, "RPBE": 2.37}, {"member": "a dangling bond on Si, backed by three O, at H127, 4.3 Å into the amorphous SiO₂ from interface 2, strained Si₀.₇₅Ge₀.₂₅(110) under SiO₂", "note": "In r²SCAN another route's end, with the products placed otherwise, lies 0.47 eV under this one's, so the barrier from there is that much higher.", "HSE06": 3.77, "HISS": 4.1, "r²SCAN": 3.75, "RPBE": 3.47}, {"member": "a dangling bond on Si, backed by three Si (a centre of the Pb family), at H121, 0.9 Å into the Si₀.₇₅Ge₀.₂₅ from interface 1, strained Si₀.₇₅Ge₀.₂₅(110) under SiO₂", "note": "In r²SCAN the end lies under 0.03 eV below the top, and so is hardly a minimum.", "HSE06": 2.05, "HISS": 2.3, "r²SCAN": 2.04, "RPBE": 1.86}, {"member": "a dangling bond on Si, backed by two O and one Si, at H123, 1.4 Å into the amorphous SiO₂ from interface 1, strained Si₀.₇₅Ge₀.₂₅(110) under SiO₂", "HSE06": 3.43, "HISS": 3.74, "r²SCAN": 3.39, "RPBE": 3.11}], "agreement": {"margin": 0.05, "all methods": {"on_each_member's_sign": {"agree": 4, "disagree": 0}, "on_each_pair's_order": {"agree": 6, "disagree": 0}}, "HISS against HSE06": {"on_each_member's_sign": {"agree": 4, "disagree": 0}, "on_each_pair's_order": {"agree": 6, "disagree": 0}, "mean_difference": 0.262, "mean_absolute_difference_as_percent_of_the_mean_size": 8.9, "mean_absolute_difference_in_changes_between_members_as_percent_of_their_mean_size": 9.5}, "r²SCAN against HSE06": {"on_each_member's_sign": {"agree": 4, "disagree": 0}, "on_each_pair's_order": {"agree": 6, "disagree": 0}, "mean_difference": -0.025, "mean_absolute_difference_as_percent_of_the_mean_size": 0.8, "mean_absolute_difference_in_changes_between_members_as_percent_of_their_mean_size": 1.7}, "RPBE against HSE06": {"on_each_member's_sign": {"agree": 4, "disagree": 0}, "on_each_pair's_order": {"agree": 6, "disagree": 0}, "mean_difference": -0.25, "mean_absolute_difference_as_percent_of_the_mean_size": 8.5, "mean_absolute_difference_in_changes_between_members_as_percent_of_their_mean_size": 8.3}}}, {"quantity": "the reverse barrier, in eV", "methods_and_checks": ["Plane-wave PAW DFT, with waves that fade out about a cutoff of 510 eV and end at 561, the one k-point (¼, ¼, ¼) and 0.01 eV of Gaussian smearing. A learned potential proposed each route, and r²SCAN and HSE06 each relaxed its ends and its elastic band, unless a member's note says otherwise. The other hybrids are single points on HSE06's path, and the other functionals on r²SCAN's. Each member has its own lowest route, so the partner atoms can differ, as well as what the series changes. A route has a start and an end. Each is this route's own local minimum, with the reactants or the products side by side, and their lowest form can lie well under it. Against 10 measured activation energies of H₂'s reaction with dangling bonds and of the H's loss, with zero-point terms, HSE06 was 0.35 eV off on average (16% of their size). That missed our marks, but beat predicting no change between like cases. The others' mean misses were: HISS 0.36 eV (17%), r²SCAN 0.39 eV (18%). At the Si and Ge of a channel, its barriers counted from H₂ in the gas were on average 0.33 eV too low (21%), and its energies to free an H atom 0.48 eV too high (18%). Some of the measured barriers count from H₂ dissolved in the oxide, which could move that first error by 0.1 eV (6%) either way. Those are all in Si, SiGe, SiC or SiO₂, and no other material's, passivant's or step's energy was checked."], "members": [{"member": "a dangling bond on O, backed by one Si, at H129, 5.7 Å into the amorphous SiO₂ from interface 1, strained Si₀.₇₅Ge₀.₂₅(110) under SiO₂", "HSE06": 0.11, "HISS": 0.14, "r²SCAN": 0.13, "RPBE": 0.16}, {"member": "a dangling bond on Si, backed by three O, at H127, 4.3 Å into the amorphous SiO₂ from interface 2, strained Si₀.₇₅Ge₀.₂₅(110) under SiO₂", "note": "In r²SCAN another route's end, with the products placed otherwise, lies 0.47 eV under this one's, so the barrier from there is that much higher.", "HSE06": 0.78, "HISS": 0.85, "r²SCAN": 0.65, "RPBE": 0.73}, {"member": "a dangling bond on Si, backed by three Si (a centre of the Pb family), at H121, 0.9 Å into the Si₀.₇₅Ge₀.₂₅ from interface 1, strained Si₀.₇₅Ge₀.₂₅(110) under SiO₂", "note": "In r²SCAN the end lies under 0.03 eV below the top, and so is hardly a minimum.", "HSE06": 0.04, "HISS": 0.06, "r²SCAN": 0.0, "RPBE": 0.0}, {"member": "a dangling bond on Si, backed by two O and one Si, at H123, 1.4 Å into the amorphous SiO₂ from interface 1, strained Si₀.₇₅Ge₀.₂₅(110) under SiO₂", "HSE06": 0.95, "HISS": 1.01, "r²SCAN": 0.84, "RPBE": 0.87}], "agreement": {"margin": 0.05, "all methods": {"on_each_member's_sign": {"agree": 3, "disagree": 0, "too_close_to_tell": 1}, "on_each_pair's_order": {"agree": 6, "disagree": 0}}, "HISS against HSE06": {"on_each_member's_sign": {"agree": 3, "disagree": 0, "too_close_to_tell": 1}, "on_each_pair's_order": {"agree": 6, "disagree": 0}, "mean_difference": 0.045, "mean_absolute_difference_as_percent_of_the_mean_size": 9.6, "mean_absolute_difference_in_changes_between_members_as_percent_of_their_mean_size": 5.3}, "r²SCAN against HSE06": {"on_each_member's_sign": {"agree": 3, "disagree": 0, "too_close_to_tell": 1}, "on_each_pair's_order": {"agree": 6, "disagree": 0}, "mean_difference": -0.065, "mean_absolute_difference_as_percent_of_the_mean_size": 16.0, "mean_absolute_difference_in_changes_between_members_as_percent_of_their_mean_size": 15.3}, "RPBE against HSE06": {"on_each_member's_sign": {"agree": 3, "disagree": 0, "too_close_to_tell": 1}, "on_each_pair's_order": {"agree": 6, "disagree": 0}, "mean_difference": -0.03, "mean_absolute_difference_as_percent_of_the_mean_size": 11.7, "mean_absolute_difference_in_changes_between_members_as_percent_of_their_mean_size": 11.8}}}, {"quantity": "the reaction energy, in eV", "methods_and_checks": ["Plane-wave PAW DFT, with waves that fade out about a cutoff of 510 eV and end at 561, the one k-point (¼, ¼, ¼) and 0.01 eV of Gaussian smearing. A learned potential proposed each route, and r²SCAN and HSE06 each relaxed its ends and its elastic band, unless a member's note says otherwise. The other hybrids are single points on HSE06's path, and the other functionals on r²SCAN's. Each member has its own lowest route, so the partner atoms can differ, as well as what the series changes. A route has a start and an end. Each is this route's own local minimum, with the reactants or the products side by side, and their lowest form can lie well under it. Against 10 measured activation energies of H₂'s reaction with dangling bonds and of the H's loss, with zero-point terms, HSE06 was 0.35 eV off on average (16% of their size). That missed our marks, but beat predicting no change between like cases. The others' mean misses were: HISS 0.36 eV (17%), r²SCAN 0.39 eV (18%). At the Si and Ge of a channel, its barriers counted from H₂ in the gas were on average 0.33 eV too low (21%), and its energies to free an H atom 0.48 eV too high (18%). Some of the measured barriers count from H₂ dissolved in the oxide, which could move that first error by 0.1 eV (6%) either way. Those are all in Si, SiGe, SiC or SiO₂, and no other material's, passivant's or step's energy was checked."], "members": [{"member": "a dangling bond on O, backed by one Si, at H129, 5.7 Å into the amorphous SiO₂ from interface 1, strained Si₀.₇₅Ge₀.₂₅(110) under SiO₂", "HSE06": 2.45, "HISS": 2.58, "r²SCAN": 2.4, "RPBE": 2.21}, {"member": "a dangling bond on Si, backed by three O, at H127, 4.3 Å into the amorphous SiO₂ from interface 2, strained Si₀.₇₅Ge₀.₂₅(110) under SiO₂", "note": "In r²SCAN another route's end, with the products placed otherwise, lies 0.47 eV under this one's, so the barrier from there is that much higher.", "HSE06": 2.99, "HISS": 3.25, "r²SCAN": 3.09, "RPBE": 2.74}, {"member": "a dangling bond on Si, backed by three Si (a centre of the Pb family), at H121, 0.9 Å into the Si₀.₇₅Ge₀.₂₅ from interface 1, strained Si₀.₇₅Ge₀.₂₅(110) under SiO₂", "note": "In r²SCAN the end lies under 0.03 eV below the top, and so is hardly a minimum.", "HSE06": 2.02, "HISS": 2.24, "r²SCAN": 2.04, "RPBE": 1.86}, {"member": "a dangling bond on Si, backed by two O and one Si, at H123, 1.4 Å into the amorphous SiO₂ from interface 1, strained Si₀.₇₅Ge₀.₂₅(110) under SiO₂", "HSE06": 2.48, "HISS": 2.72, "r²SCAN": 2.56, "RPBE": 2.24}], "agreement": {"margin": 0.05, "all methods": {"on_each_member's_sign": {"agree": 4, "disagree": 0}, "on_each_pair's_order": {"agree": 5, "disagree": 0, "too_close_to_tell": 1}}, "HISS against HSE06": {"on_each_member's_sign": {"agree": 4, "disagree": 0}, "on_each_pair's_order": {"agree": 5, "disagree": 0, "too_close_to_tell": 1}, "mean_difference": 0.213, "mean_absolute_difference_as_percent_of_the_mean_size": 8.6, "mean_absolute_difference_in_changes_between_members_as_percent_of_their_mean_size": 13.9}, "r²SCAN against HSE06": {"on_each_member's_sign": {"agree": 4, "disagree": 0}, "on_each_pair's_order": {"agree": 5, "disagree": 0, "too_close_to_tell": 1}, "mean_difference": 0.0375, "mean_absolute_difference_as_percent_of_the_mean_size": 2.5, "mean_absolute_difference_in_changes_between_members_as_percent_of_their_mean_size": 17.3}, "RPBE against HSE06": {"on_each_member's_sign": {"agree": 4, "disagree": 0}, "on_each_pair's_order": {"agree": 5, "disagree": 0, "too_close_to_tell": 1}, "mean_difference": -0.222, "mean_absolute_difference_as_percent_of_the_mean_size": 9.0, "mean_absolute_difference_in_changes_between_members_as_percent_of_their_mean_size": 9.2}}}, {"quantity": "the top's height over the separated reactants, with the site neutral, any molecule in the gas and any carrier at the band edge of Si₀.₇₅Ge₀.₂₅, in eV", "methods_and_checks": ["Plane-wave PAW DFT, with waves that fade out about a cutoff of 510 eV and end at 561, the one k-point (¼, ¼, ¼) and 0.01 eV of Gaussian smearing. A learned potential proposed each route, and r²SCAN and HSE06 each relaxed its ends and its elastic band, unless a member's note says otherwise. The other hybrids are single points on HSE06's path, and the other functionals on r²SCAN's. Each member has its own lowest route, so the partner atoms can differ, as well as what the series changes. A route has a start and an end. Each is this route's own local minimum, with the reactants or the products side by side, and their lowest form can lie well under it. Against 10 measured activation energies of H₂'s reaction with dangling bonds and of the H's loss, with zero-point terms, HSE06 was 0.35 eV off on average (16% of their size). That missed our marks, but beat predicting no change between like cases. The others' mean misses were: HISS 0.36 eV (17%), r²SCAN 0.39 eV (18%). At the Si and Ge of a channel, its barriers counted from H₂ in the gas were on average 0.33 eV too low (21%), and its energies to free an H atom 0.48 eV too high (18%). Some of the measured barriers count from H₂ dissolved in the oxide, which could move that first error by 0.1 eV (6%) either way. Those are all in Si, SiGe, SiC or SiO₂, and no other material's, passivant's or step's energy was checked."], "members": [{"member": "a dangling bond on O, backed by one Si, at H129, 5.7 Å into the amorphous SiO₂ from interface 1, strained Si₀.₇₅Ge₀.₂₅(110) under SiO₂", "HSE06": 2.56, "HISS": 2.72, "r²SCAN": 2.53, "RPBE": 2.37}, {"member": "a dangling bond on Si, backed by three O, at H127, 4.3 Å into the amorphous SiO₂ from interface 2, strained Si₀.₇₅Ge₀.₂₅(110) under SiO₂", "note": "In r²SCAN another route's end, with the products placed otherwise, lies 0.47 eV under this one's, so the barrier from there is that much higher.", "HSE06": 3.77, "HISS": 4.1, "r²SCAN": 3.75, "RPBE": 3.47}, {"member": "a dangling bond on Si, backed by three Si (a centre of the Pb family), at H121, 0.9 Å into the Si₀.₇₅Ge₀.₂₅ from interface 1, strained Si₀.₇₅Ge₀.₂₅(110) under SiO₂", "note": "In r²SCAN the end lies under 0.03 eV below the top, and so is hardly a minimum.", "HSE06": 2.05, "HISS": 2.3, "r²SCAN": 2.04, "RPBE": 1.86}, {"member": "a dangling bond on Si, backed by two O and one Si, at H123, 1.4 Å into the amorphous SiO₂ from interface 1, strained Si₀.₇₅Ge₀.₂₅(110) under SiO₂", "HSE06": 3.43, "HISS": 3.74, "r²SCAN": 3.39, "RPBE": 3.11}], "agreement": {"margin": 0.05, "all methods": {"on_each_member's_sign": {"agree": 4, "disagree": 0}, "on_each_pair's_order": {"agree": 6, "disagree": 0}}, "HISS against HSE06": {"on_each_member's_sign": {"agree": 4, "disagree": 0}, "on_each_pair's_order": {"agree": 6, "disagree": 0}, "mean_difference": 0.262, "mean_absolute_difference_as_percent_of_the_mean_size": 8.9, "mean_absolute_difference_in_changes_between_members_as_percent_of_their_mean_size": 9.5}, "r²SCAN against HSE06": {"on_each_member's_sign": {"agree": 4, "disagree": 0}, "on_each_pair's_order": {"agree": 6, "disagree": 0}, "mean_difference": -0.025, "mean_absolute_difference_as_percent_of_the_mean_size": 0.8, "mean_absolute_difference_in_changes_between_members_as_percent_of_their_mean_size": 1.7}, "RPBE against HSE06": {"on_each_member's_sign": {"agree": 4, "disagree": 0}, "on_each_pair's_order": {"agree": 6, "disagree": 0}, "mean_difference": -0.25, "mean_absolute_difference_as_percent_of_the_mean_size": 8.5, "mean_absolute_difference_in_changes_between_members_as_percent_of_their_mean_size": 8.3}}}]}